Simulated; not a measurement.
{"series": "A free film of a compound in the phase polar orthorhombic (Pca2₁) with (110) faces, 8 layers of cations thick, with its lattice free, bare", "what_changes": "the compound", "about": "These values are gathered from the members' own records, and the series may have further members that aren't given here. A pair of members is compared in the methods that have both. The methods disagree on it if two put it in opposite orders, each by more than any stated margin, and it's otherwise too close to tell if one is within that margin. Signs are counted likewise. A percentage is null where the mean size is within the margin. Agreement between methods doesn't show that they're right.", "quantities": [{"quantity": "the mean surface energy of its two faces, in J/m²", "methods_and_checks": ["Single points, in VASP unless another code is named, on r²SCAN+rVV10 structures that the learned potential PET-MAD searched, at 0 K with static nuclei. One-shot HSE06 is HSE06's energy and levels on r²SCAN+rVV10's orbitals, without self-consistency. r²SCAN+rVV10's bare surface energies, as means over Wulff shapes, against 17 measured on oxides, nearly all by calorimetry on powders: 28% off on average (our mark is 25%), and 7 are too large in size; the changes between them are 79% off (mark 50%), and 37 of 49 go the right way. This missed our marks. The measurements disagree too: monoclinic ZrO2 has 3.45 J/m² by its heat of solution (Radha et al., 2009), and 1.93 by that of adsorbing water (Drazin and Castro, 2015). r²SCAN+rVV10's shifts of the outer atoms, against 18 from diffraction on TiO2, Al2O3, MgO and ZnO: 64% off on average (our mark is 40%), and 12 are too large in size; 16 of 18 have the right sign. This missed our marks. A search with twice the effort, from another seed, found a lower form, by over 0.02 J/m², in 0 of 40 bare films that keep their phase. The largest gain was 0.00 J/m², or 0% of their mean surface energy. The records give the forms so found, but a film with no such start may have missed as much."], "members": [{"member": "HfO2", "r²SCAN+rVV10": 2.055, "r²SCAN": 1.798, "PBEsol": 1.664, "LDA": 1.871, "one-shot HSE06": 1.65, "HSE06": 1.643}, {"member": "ZrO2", "r²SCAN+rVV10": 1.869, "r²SCAN": 1.634, "PBEsol": 1.515, "LDA": 1.721, "one-shot HSE06": 1.516, "HSE06": 1.514}, {"member": "Hf0.5Zr0.5O2", "r²SCAN+rVV10": 1.945, "r²SCAN": 1.699, "PBEsol": 1.576, "LDA": 1.782, "one-shot HSE06": 1.573, "HSE06": 1.57, "PBEsol in Quantum ESPRESSO": 1.585}], "agreement": {"margin": 0.02, "all methods": {"on_each_member's_sign": {"agree": 3, "disagree": 0}, "on_each_pair's_order": {"agree": 3, "disagree": 0}}, "r²SCAN against r²SCAN+rVV10": {"on_each_member's_sign": {"agree": 3, "disagree": 0}, "on_each_pair's_order": {"agree": 3, "disagree": 0}, "mean_difference": -0.246, "mean_absolute_difference_as_percent_of_the_mean_size": 12.6, "mean_absolute_difference_in_changes_between_members_as_percent_of_their_mean_size": 11.8}, "PBEsol against r²SCAN+rVV10": {"on_each_member's_sign": {"agree": 3, "disagree": 0}, "on_each_pair's_order": {"agree": 3, "disagree": 0}, "mean_difference": -0.371, "mean_absolute_difference_as_percent_of_the_mean_size": 19.0, "mean_absolute_difference_in_changes_between_members_as_percent_of_their_mean_size": 19.9}, "LDA against r²SCAN+rVV10": {"on_each_member's_sign": {"agree": 3, "disagree": 0}, "on_each_pair's_order": {"agree": 3, "disagree": 0}, "mean_difference": -0.165, "mean_absolute_difference_as_percent_of_the_mean_size": 8.4, "mean_absolute_difference_in_changes_between_members_as_percent_of_their_mean_size": 19.4}, "one-shot HSE06 against r²SCAN+rVV10": {"on_each_member's_sign": {"agree": 3, "disagree": 0}, "on_each_pair's_order": {"agree": 3, "disagree": 0}, "mean_difference": -0.377, "mean_absolute_difference_as_percent_of_the_mean_size": 19.3, "mean_absolute_difference_in_changes_between_members_as_percent_of_their_mean_size": 28.0}, "HSE06 against r²SCAN+rVV10": {"on_each_member's_sign": {"agree": 3, "disagree": 0}, "on_each_pair's_order": {"agree": 3, "disagree": 0}, "mean_difference": -0.381, "mean_absolute_difference_as_percent_of_the_mean_size": 19.5, "mean_absolute_difference_in_changes_between_members_as_percent_of_their_mean_size": 30.6}}}, {"quantity": "the film's energy over the compound's usual crystal, in meV per cation", "methods_and_checks": ["Single points, in VASP unless another code is named, on r²SCAN+rVV10 structures that the learned potential PET-MAD searched, at 0 K with static nuclei. One-shot HSE06 is HSE06's energy and levels on r²SCAN+rVV10's orbitals, without self-consistency. r²SCAN+rVV10's bare surface energies, as means over Wulff shapes, against 17 measured on oxides, nearly all by calorimetry on powders: 28% off on average (our mark is 25%), and 7 are too large in size; the changes between them are 79% off (mark 50%), and 37 of 49 go the right way. This missed our marks. The measurements disagree too: monoclinic ZrO2 has 3.45 J/m² by its heat of solution (Radha et al., 2009), and 1.93 by that of adsorbing water (Drazin and Castro, 2015). r²SCAN+rVV10's shifts of the outer atoms, against 18 from diffraction on TiO2, Al2O3, MgO and ZnO: 64% off on average (our mark is 40%), and 12 are too large in size; 16 of 18 have the right sign. This missed our marks. A search with twice the effort, from another seed, found a lower form, by over 0.02 J/m², in 0 of 40 bare films that keep their phase. The largest gain was 0.00 J/m², or 0% of their mean surface energy. The records give the forms so found, but a film with no such start may have missed as much."], "members": [{"member": "HfO2", "r²SCAN+rVV10": 629.7, "r²SCAN": 573.6, "PBEsol": 533.7, "LDA": 581.1, "one-shot HSE06": 541.7, "HSE06": 540.2}, {"member": "ZrO2", "r²SCAN+rVV10": 576.7, "r²SCAN": 523.7, "PBEsol": 491.5, "LDA": 539.1, "one-shot HSE06": 501.9, "HSE06": 501.6}, {"member": "Hf0.5Zr0.5O2", "r²SCAN+rVV10": 597.9, "r²SCAN": 543.4, "PBEsol": 508.4, "LDA": 555.8, "one-shot HSE06": 518.5, "HSE06": 518.1}], "agreement": {"margin": 3.0, "all methods": {"on_each_member's_sign": {"agree": 3, "disagree": 0}, "on_each_pair's_order": {"agree": 3, "disagree": 0}}, "r²SCAN against r²SCAN+rVV10": {"on_each_member's_sign": {"agree": 3, "disagree": 0}, "on_each_pair's_order": {"agree": 3, "disagree": 0}, "mean_difference": -54.5, "mean_absolute_difference_as_percent_of_the_mean_size": 9.1, "mean_absolute_difference_in_changes_between_members_as_percent_of_their_mean_size": 5.8}, "PBEsol against r²SCAN+rVV10": {"on_each_member's_sign": {"agree": 3, "disagree": 0}, "on_each_pair's_order": {"agree": 3, "disagree": 0}, "mean_difference": -90.2, "mean_absolute_difference_as_percent_of_the_mean_size": 15.0, "mean_absolute_difference_in_changes_between_members_as_percent_of_their_mean_size": 20.4}, "LDA against r²SCAN+rVV10": {"on_each_member's_sign": {"agree": 3, "disagree": 0}, "on_each_pair's_order": {"agree": 3, "disagree": 0}, "mean_difference": -42.8, "mean_absolute_difference_as_percent_of_the_mean_size": 7.1, "mean_absolute_difference_in_changes_between_members_as_percent_of_their_mean_size": 20.8}, "one-shot HSE06 against r²SCAN+rVV10": {"on_each_member's_sign": {"agree": 3, "disagree": 0}, "on_each_pair's_order": {"agree": 3, "disagree": 0}, "mean_difference": -80.7, "mean_absolute_difference_as_percent_of_the_mean_size": 13.4, "mean_absolute_difference_in_changes_between_members_as_percent_of_their_mean_size": 24.9}, "HSE06 against r²SCAN+rVV10": {"on_each_member's_sign": {"agree": 3, "disagree": 0}, "on_each_pair's_order": {"agree": 3, "disagree": 0}, "mean_difference": -81.5, "mean_absolute_difference_as_percent_of_the_mean_size": 13.5, "mean_absolute_difference_in_changes_between_members_as_percent_of_their_mean_size": 27.2}}}, {"quantity": "the film's gap, in eV", "methods_and_checks": ["Single points, in VASP unless another code is named, on r²SCAN+rVV10 structures that the learned potential PET-MAD searched, at 0 K with static nuclei. One-shot HSE06 is HSE06's energy and levels on r²SCAN+rVV10's orbitals, without self-consistency. The crystals' ionisation energies in HSE06, one-shot or self-consistent, against 9 from photoemission on oxides and GaN: 7% off on average (our mark is 10%), and 3 are too large in size; the changes between them are 71% off (mark 50%), and 24 of 27 go the right way. This missed our marks. A search with twice the effort, from another seed, found a lower form, by over 0.02 J/m², in 0 of 40 bare films that keep their phase. The largest gain was 0.00 J/m², or 0% of their mean surface energy. The records give the forms so found, but a film with no such start may have missed as much. One-shot gaps are wider than self-consistent ones by 10% in TiO2, 32% in CeO2, and within 5% of them in our other compounds that had both."], "members": [{"member": "HfO2", "r²SCAN+rVV10": 4.36, "one-shot HSE06": 5.34, "HSE06": 5.21}, {"member": "ZrO2", "r²SCAN+rVV10": 4.04, "one-shot HSE06": 5.23, "HSE06": 5.12}, {"member": "Hf0.5Zr0.5O2", "r²SCAN+rVV10": 4.08, "one-shot HSE06": 5.28, "HSE06": 5.15}], "agreement": {"margin": 0.05, "all methods": {"on_each_member's_sign": {"agree": 3, "disagree": 0}, "on_each_pair's_order": {"agree": 2, "disagree": 0, "too_close_to_tell": 1}}, "one-shot HSE06 against r²SCAN+rVV10": {"on_each_member's_sign": {"agree": 3, "disagree": 0}, "on_each_pair's_order": {"agree": 2, "disagree": 0, "too_close_to_tell": 1}, "mean_difference": 1.12, "mean_absolute_difference_as_percent_of_the_mean_size": 27.0, "mean_absolute_difference_in_changes_between_members_as_percent_of_their_mean_size": 68.8}, "HSE06 against r²SCAN+rVV10": {"on_each_member's_sign": {"agree": 3, "disagree": 0}, "on_each_pair's_order": {"agree": 2, "disagree": 0, "too_close_to_tell": 1}, "mean_difference": 1.0, "mean_absolute_difference_as_percent_of_the_mean_size": 24.0, "mean_absolute_difference_in_changes_between_members_as_percent_of_their_mean_size": 71.9}}}, {"quantity": "the crystal's ionisation energy through the film's faces, as their mean, in eV", "methods_and_checks": ["Single points, in VASP unless another code is named, on r²SCAN+rVV10 structures that the learned potential PET-MAD searched, at 0 K with static nuclei. One-shot HSE06 is HSE06's energy and levels on r²SCAN+rVV10's orbitals, without self-consistency. The crystals' ionisation energies in HSE06, one-shot or self-consistent, against 9 from photoemission on oxides and GaN: 7% off on average (our mark is 10%), and 3 are too large in size; the changes between them are 71% off (mark 50%), and 24 of 27 go the right way. This missed our marks. A search with twice the effort, from another seed, found a lower form, by over 0.02 J/m², in 0 of 40 bare films that keep their phase. The largest gain was 0.00 J/m², or 0% of their mean surface energy. The records give the forms so found, but a film with no such start may have missed as much. One-shot gaps are wider than self-consistent ones by 10% in TiO2, 32% in CeO2, and within 5% of them in our other compounds that had both."], "members": [{"member": "HfO2", "r²SCAN+rVV10": 6.32, "one-shot HSE06": 7.07, "HSE06": 7.0}, {"member": "ZrO2", "r²SCAN+rVV10": 6.17, "one-shot HSE06": 6.92, "HSE06": 6.85}, {"member": "Hf0.5Zr0.5O2", "r²SCAN+rVV10": 6.23, "one-shot HSE06": 6.98, "HSE06": 6.91}], "agreement": {"margin": 0.05, "all methods": {"on_each_member's_sign": {"agree": 3, "disagree": 0}, "on_each_pair's_order": {"agree": 3, "disagree": 0}}, "one-shot HSE06 against r²SCAN+rVV10": {"on_each_member's_sign": {"agree": 3, "disagree": 0}, "on_each_pair's_order": {"agree": 3, "disagree": 0}, "mean_difference": 0.75, "mean_absolute_difference_as_percent_of_the_mean_size": 12.0, "mean_absolute_difference_in_changes_between_members_as_percent_of_their_mean_size": 0.0}, "HSE06 against r²SCAN+rVV10": {"on_each_member's_sign": {"agree": 3, "disagree": 0}, "on_each_pair's_order": {"agree": 3, "disagree": 0}, "mean_difference": 0.68, "mean_absolute_difference_as_percent_of_the_mean_size": 10.9, "mean_absolute_difference_in_changes_between_members_as_percent_of_their_mean_size": 0.0}}}, {"quantity": "the mean strain of the free lattice, in per cent", "methods_and_checks": ["Single points, in VASP unless another code is named, on r²SCAN+rVV10 structures that the learned potential PET-MAD searched, at 0 K with static nuclei. One-shot HSE06 is HSE06's energy and levels on r²SCAN+rVV10's orbitals, without self-consistency. It hasn't been checked against measurements. A search with twice the effort, from another seed, found a lower form, by over 0.02 J/m², in 0 of 40 bare films that keep their phase. The largest gain was 0.00 J/m², or 0% of their mean surface energy. The records give the forms so found, but a film with no such start may have missed as much."], "members": [{"member": "HfO2", "r²SCAN+rVV10": 0.29}, {"member": "ZrO2", "r²SCAN+rVV10": 0.26}, {"member": "Hf0.5Zr0.5O2", "r²SCAN+rVV10": 0.29}]}, {"quantity": "the polar shift in the film's middle, as a percentage of the crystal's", "methods_and_checks": ["Single points, in VASP unless another code is named, on r²SCAN+rVV10 structures that the learned potential PET-MAD searched, at 0 K with static nuclei. One-shot HSE06 is HSE06's energy and levels on r²SCAN+rVV10's orbitals, without self-consistency. It hasn't been checked against measurements. A search with twice the effort, from another seed, found a lower form, by over 0.02 J/m², in 0 of 40 bare films that keep their phase. The largest gain was 0.00 J/m², or 0% of their mean surface energy. The records give the forms so found, but a film with no such start may have missed as much."], "members": [{"member": "HfO2", "r²SCAN+rVV10": 96.0}, {"member": "ZrO2", "r²SCAN+rVV10": 96.0}, {"member": "Hf0.5Zr0.5O2", "r²SCAN+rVV10": 96.0}]}]}